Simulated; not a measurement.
{"property": "capture of carriers at a defect's level", "host": "wurtzite GaN", "formula": "GaN", "space_group": "P6_3mc", "defect": "B on a site of Ga next to Mn on a site of Ga", "symbol": "B_Ga–Mn_Ga", "level": "(+1/0)", "series": ["Capture at the levels of B_Ga–Mn_Ga in wurtzite GaN", "Capture at the (+1/0) level of B_Ga in wurtzite GaN, alone and with a neighbouring defect", "Capture at the (+1/0) level of Mn_Ga in wurtzite GaN, alone and with a neighbouring defect"], "method": "Every value is calculated by DFT, and not measured, in our plane-wave PAW DFT code. Each is under its method's name: the screened hybrid HSE06; DD-r²SCAN, which is r²SCAN with a share of 1/ε∞ = 0.184 of unscreened exact exchange; the middle-range hybrid HISS; or plain r²SCAN, whose gap is too narrow. The cell has 156 sites, on r²SCAN's lattice, with one mean-value k-point and smooth cutoffs centred on 480 eV (HSE06 and HISS) and 510 eV (DD-r²SCAN and r²SCAN). Each charge's start came from a search of many sites, shapes and spins in r²SCAN and HSE06, on an earlier build. HSE06 relaxed those starts. To find two states that a downhill path joins, one charge's structure is then given the other charge and relaxed. Each method relaxed both states at those spins, and followed each along the line through the minima, with closed shells kept unpolarised. Lower electronic states were searched for at both minima's structures, and not at the other points. The points take a looser SCF tolerance than the default, which moved a test's energy by under 0.2 meV. Where the carrier leaves its orbital on the defect, the difference of the two curves is extended as a straight line. Levels have Kumagai and Oba's correction (Phys. Rev. B 89, 195205), and count from that method's own band edges. The ions beyond the cell are added, as a second vibration that a point charge displaces, to the relaxation energies, Huang–Rhys factors, light, barriers and cross-sections. Cross-sections follow Alkauskas, Yan and Van de Walle (Phys. Rev. B 90, 075202), on each method's anharmonic curves. All take HSE06's electron–phonon coupling with the bands within 26 meV of the edge, uncorrected for the cell's charge, and a point charge's Sommerfeld factor at HSE06's harmonic mean mass. That analysis is by our own code. There is no spin–orbit coupling, dispersion term, vibrational entropy or narrowing of the gap by vibrations.", "lab_check": {"result": "This kind missed most of the marks that were set before it was compared with measurements. Only its levels passed. The figures are HSE06's, mostly for Si, Ge and GaN, and no gate oxide or silicon nitride was checked.", "levels": "Passed in HSE06 and DD-r²SCAN, and missed in the other two. 55 of 57 were found, and missed by 0.13 eV on average (10% of the gap), and by up to 0.67. DD-r²SCAN's missed by 0.13, HISS's by 0.18 and r²SCAN's by 0.28. Differences within a host missed by 0.14 eV, which is 90% of their mean size, though those over 0.2 eV had the right sign in 93% of pairs. The only three in oxides (Ga₂O₃ and ZnO) were all about 0.4 eV too shallow (34 to 71% of their depth). HSE06's gaps of GaN and AlN are 8% too narrow, and the other hybrids' 5 to 16% too wide. Oxides' gaps may be further off.", "relaxation_energies": "Missed. 20 were too large by 0.17 eV on average (53% of the measured mean), as an offset and not a factor, and the other hybrids' were larger still. In GaN about 0.07 eV of that comes from how the measured ones are defined. Changes within a host were good to 28%, and those over 0.1 eV had the right sign in 96% of pairs. Ten phonon energies were 37% too low, largely as they leave out the ions beyond the cell.", "light": "Missed. All 16 energies were too low, by 0.45 eV on average (17%; DD-r²SCAN's missed by 12% and HISS's by 11%) and by up to 1.3 in ZnO, though changes over 0.2 eV within a host all had the right sign. Ten widths in GaN were within 11% on average, but their order was unreliable.", "cross_sections": "Missed badly. 30 of 44 got a value. The 16 that release under three times their relaxation energy were off by a median factor of 10, and by up to 10⁵. The other 14 were off by a median factor of about 6,000, and by up to 10¹⁰ or more, nearly all too low, as were all 7 at attractive centres.", "barriers": "Missed. The cross-sections' own had a value for only 11, which missed by 0.02 eV on average, or as much as their size. Of the 16 classical barriers on the curves, 8 were under 0.1 eV, and the rest were 0.12 to 2.3 eV. So a high barrier or a small cross-section here doesn't show that the real capture is slow."}, "known_error": "A random sample, of 69 levels of 25 defects, was repeated in HSE06 in a cell about twice as large, at one k-point. In gaps over 2 eV the levels moved by 0.3% of the gap on average, the relaxation energies by 1.5% of their mean and the barriers by 5% of theirs. In narrower gaps those were 1.3%, 7% and 27%, the last mostly in a few cases. Cross-sections typically moved under twofold, but at worst by over 10⁵ (in Ge). By the later, fuller set of those repeats, about one in nine distances between the minima, and one in seven Huang–Rhys factors, moved by 10% or more. Searching 26 crossings in all coordinates changed their barriers by about 20% of their mean, and lowered 5 by over 0.1 eV. In a small cell, VASP's HSE06 repeated 172 sums of the two relaxation energies to 0.3% of their mean in the wider gaps, and to 0.5% in the narrower. In one more it ended in another electronic state, and was 55% higher. A barrier that rests on an extended curve is rough. Searching 61 defects again, with three times the random moves, found a lower state at 7 of their 183 stable charges (4%).", "definitions": "Q is the mass-weighted distance along the straight line from the higher charge's minimum (x = 0) to the lower's (x = 1). A charge's relaxation energy is its energy at the other's structure above its own minimum. Its phonon energy is from the cell's curvature along Q about that minimum, and its Huang–Rhys factor counts the phonons in its relaxation. A barrier on the curves is the least classical energy at which the two states meet, with the carrier at its band's edge. Tunnelling or a crossing off the line can make a real activation energy far lower, and a repulsive centre's field adds to it. Marcus's is (released − λ)²/4λ, for the mean relaxation energy λ, where the two are within twofold. A capture is inverted if it releases more than the final charge's relaxation energy. Light's energies are vertical ones, between the level and that band's edge. They're given where they lie in the gap and both charges keep the carrier on the defect, and don't show that it glows. A width is at half height, for a Gaussian. It takes one vibration along the line for all those in the cell, and so is narrower than they would give wherever soft and stiff ones both take part. A cross-section is for direct capture by many phonons alone, into one final structure, and is the coefficient over √(3kT/m), with the density-of-states mass. It leaves out capture through excited or hydrogen-like states, other vibrations, Auger capture and light, so a real one can be far larger. The carrier is taken to be in its band, though many oxides trap holes by themselves. A host's atom between the sites, with an empty site beside it, has sometimes just swung aside by about 1 Å, with its bonds whole. A small v is a vacancy.", "band_gap_eV": {"HSE06": 3.21, "DD-r²SCAN": 3.69, "HISS": 4.06, "r²SCAN": 2.36}, "level_above_valence_band_eV": {"HSE06": 0.88, "DD-r²SCAN": 1.05, "HISS": 0.88, "r²SCAN": 0.8}, "distance_between_the_minima_u½Å": {"HSE06": 1.31, "DD-r²SCAN": 1.31, "HISS": 1.32, "r²SCAN": 1.26}, "longest_move_of_an_atom_Å": {"HSE06": 0.12, "DD-r²SCAN": 0.13, "HISS": 0.13, "r²SCAN": 0.12}, "part_of_each_relaxation_energy_from_ions_beyond_the_cell_eV": 0.14, "states": [{"charge": 1, "net_spin_μB": 3, "structure_in_HSE06": "One B lies on a 4-fold site of Ga, with 4 N at 1.64 to 1.67 Å. One Mn lies on a 4-fold site of Ga, with 4 N at 1.87 to 1.94 Å. Those two atoms are 3.15 Å apart.", "relaxation_energy_eV": {"HSE06": 0.57, "DD-r²SCAN": 0.56, "HISS": 0.56, "r²SCAN": 0.55}, "phonon_energy_meV": {"HSE06": 49, "DD-r²SCAN": 48, "HISS": 47, "r²SCAN": 49}, "Huang_Rhys_factor": {"HSE06": 10.0, "DD-r²SCAN": 10.0, "HISS": 10.0, "r²SCAN": 9.8}}, {"charge": 0, "net_spin_μB": 4, "structure_in_HSE06": "One B lies on a 4-fold site of Ga, with 4 N at 1.62 to 1.68 Å. One Mn lies on a 4-fold site of Ga, with 4 N at 1.98 to 2.00 Å. Those two atoms are 3.14 Å apart.", "relaxation_energy_eV": {"HSE06": 0.7, "DD-r²SCAN": 0.69, "HISS": 0.71, "r²SCAN": 0.64}, "phonon_energy_meV": {"HSE06": 51, "DD-r²SCAN": 50, "HISS": 51, "r²SCAN": 50}, "Huang_Rhys_factor": {"HSE06": 13.0, "DD-r²SCAN": 12.0, "HISS": 13.0, "r²SCAN": 12.0}}], "electron_capture": {"reaction": "B_Ga–Mn_Ga(+1) + e⁻ → B_Ga–Mn_Ga(0)", "centre": "attractive", "energy_released_eV": {"HSE06": 2.33, "DD-r²SCAN": 2.64, "HISS": 3.17, "r²SCAN": 1.56}, "barrier_rests_on_an_extended_curve_in": "HSE06, DD-r²SCAN, HISS and r²SCAN", "Marcus's_barrier_eV": {"HSE06": 1.13, "DD-r²SCAN": 1.62, "HISS": "over 2.5", "r²SCAN": 0.39}, "emitted_light_eV": {"HSE06": 1.64, "DD-r²SCAN": 1.95, "HISS": 2.46, "r²SCAN": 0.92}, "its_width_at_0_K_eV": {"HSE06": 0.5, "DD-r²SCAN": 0.5, "HISS": 0.51, "r²SCAN": 0.47}, "absorbed_light_that_frees_the_carrier_eV": {"HSE06": 2.91, "DD-r²SCAN": 3.2, "HISS": 3.74, "r²SCAN": 2.11}, "doubts_on_the_cross_section": "In HSE06 the capture releases over three times its relaxation energy, where one vibration gives far too little, and other routes usually take over. An attractive centre often captures much faster through its hydrogen-like states.", "direct_multiphonon_cross_section_at_300_K_cm²": {"HSE06": 1.5e-23, "DD-r²SCAN": "under 1e-24", "HISS": "under 1e-24", "r²SCAN": 1.1e-19}, "in_HSE06": {"coupling_eV_per_u½Å": 0.0016, "coupling_taken_at": "B_Ga–Mn_Ga(0)", "Sommerfeld_factor_at_300_K": 7.4, "coefficient_at_300_K_cm³_per_s": 3.8e-16, "cross_section_cm²": {"150 K": 5.2e-24, "450 K": 7.8e-23}, "its_activation_energy_near_300_K_eV": 0.08}}, "hole_capture": {"reaction": "B_Ga–Mn_Ga(0) + h⁺ → B_Ga–Mn_Ga(+1)", "centre": "neutral", "energy_released_eV": {"HSE06": 0.88, "DD-r²SCAN": 1.05, "HISS": 0.88, "r²SCAN": 0.8}, "barrier_rests_on_an_extended_curve_in": "r²SCAN", "barrier_on_the_curves_eV": {"HSE06": 0.06, "HISS": 0.06, "r²SCAN": 0.04}, "Marcus's_barrier_eV": {"HSE06": 0.02, "DD-r²SCAN": 0.07, "HISS": 0.02, "r²SCAN": 0.02}, "emitted_light_eV": {"HSE06": 0.31, "DD-r²SCAN": 0.49, "HISS": 0.32, "r²SCAN": 0.26}, "absorbed_light_that_frees_the_carrier_eV": {"HSE06": 1.58, "DD-r²SCAN": 1.74, "HISS": 1.6, "r²SCAN": 1.44}, "doubts_on_the_cross_section": "With the coupling at B_Ga–Mn_Ga(0) instead, HSE06 gives 2.4e-16 cm².", "direct_multiphonon_cross_section_at_300_K_cm²": {"HSE06": 3.7e-15, "DD-r²SCAN": 6.6e-16, "HISS": 3.3e-15, "r²SCAN": 4.9e-15}, "its_range_among_the_hybrids_in_decades": 0.7, "in_HSE06": {"coupling_eV_per_u½Å": 0.04, "coupling_taken_at": "B_Ga–Mn_Ga(+1)", "Sommerfeld_factor_at_300_K": 1.0, "coefficient_at_300_K_cm³_per_s": 3.7e-08, "cross_section_cm²": {"150 K": 4.4e-15, "450 K": 3.6e-15}, "its_activation_energy_near_300_K_eV": 0.0}}, "agreement_between_methods": {"the_level_lies": {"in the gap's lower half": "HSE06, DD-r²SCAN, HISS and r²SCAN"}, "the_lower_barrier_on_the_curves_is": {"the hole's": "HSE06, DD-r²SCAN, HISS and r²SCAN"}, "the_electron's_capture_is": {"inverted": "HSE06, DD-r²SCAN, HISS and r²SCAN"}, "the_hole's_capture_is": {"inverted": "HSE06, DD-r²SCAN, HISS and r²SCAN"}, "range_of_λ_among_the_hybrids_as_percent_of_its_mean": 2}, "atoms_in_HSE06": {"orbital_that_takes_the_carrier": "By Löwdin's projections at x = 0.5 and one k-point, which can make like atoms differ, it has 36% on Mn1 (mostly d), 24% on N5 (mostly p) and 18% on N6 (mostly p), and 3% on the half of the atoms that is furthest from the defect.", "bonds_and_near_distances_that_change_most_Å_from_+1_to_0": ["N5–Mn1 1.867 → 1.997", "N6–Mn1 1.873 → 1.977", "Ga2–N5 2.013 → 1.925", "N6–Ga3 2.007 → 1.941", "N3–Mn1 1.935 → 1.998", "N6–Ga1 1.997 → 1.934"], "columns": "atom | place at x = 0, in Å from the defect's middle | move to x = 1, in Å | moments at x = 0 and 1, in μB | Bader charges likewise", "nearest_atoms": ["B1 | -0.76 -1.38 0.03 | -0.01 0.02 -0.01 | 0.01 0.01 | 2.18 2.18", "Mn1 | 0.76 1.38 -0.03 | -0.01 0.02 0.01 | 3.00 3.70 | 1.65 1.56", "N1 | -2.12 -2.12 -0.53 | -0.01 -0.01 0.00 | 0.00 0.00 | -1.79 -1.78", "N2 | 0.59 -2.14 -0.53 | 0.00 0.01 -0.01 | 0.00 0.00 | -1.78 -1.78", "N3 | -0.70 0.20 -0.49 | -0.06 -0.02 -0.01 | -0.01 0.00 | -1.68 -1.76", "N4 | -0.76 -1.35 1.69 | -0.01 0.01 0.01 | 0.00 0.00 | -1.77 -1.77", "N5 | 2.34 0.55 -0.59 | 0.09 -0.04 -0.08 | -0.06 0.06 | -1.52 -1.67", "N6 | 0.82 1.43 1.84 | -0.04 0.03 0.11 | -0.06 0.02 | -1.51 -1.64", "N7 | 0.85 3.23 -0.59 | 0.01 0.05 -0.01 | 0.04 0.03 | -1.64 -1.67", "Ga1 | -0.78 0.45 2.51 | 0.00 0.02 0.03 | 0.01 0.02 | 1.68 1.68", "Ga2 | 2.40 0.52 -2.60 | 0.03 -0.01 0.01 | 0.01 0.02 | 1.69 1.69", "Ga3 | 0.84 3.30 2.58 | -0.01 -0.01 0.03 | 0.01 0.01 | 1.69 1.69"]}, "curves_in_HSE06": {"columns": "x | Q in u½Å | the cell's energy in eV above its own minimum, of B_Ga–Mn_Ga(+1) | of B_Ga–Mn_Ga(0). Brackets mark a point that the curve leaves out, as one charge's electrons are changing their state there or before it, and a dash one that wasn't obtained.", "points": ["-2.05 | -2.68 | 2.624 | –", "-1.55 | -2.03 | 1.422 | –", "-1.06 | -1.38 | 0.623 | (2.350)", "-0.55 | -0.72 | 0.157 | 1.368", "0.00 | 0.00 | 0.000 | 0.554", "0.25 | 0.33 | 0.030 | 0.307", "0.50 | 0.65 | 0.115 | 0.135", "0.75 | 0.98 | 0.250 | 0.033", "1.00 | 1.31 | 0.431 | 0.000", "1.51 | 1.98 | 0.917 | 0.133", "2.09 | 2.74 | (1.578) | 0.589", "2.70 | 3.53 | – | 1.388", "3.36 | 4.40 | – | 2.585"]}, "host_crystal": {"primitive_cell_Å": ["3.1839 0.0000 0.0000", "-1.5920 2.7574 0.0000", "0.0000 0.0000 5.1846"], "supercell_matrix": [[3, -1, 1], [-2, -3, 2], [1, -2, -2]], "nearest_image_Å": 12.6, "means_over_directions_in_r²SCAN": {"optical_permittivity": 5.43, "static_permittivity": 9.95, "mean_longitudinal_optical_phonon_meV": 91}, "masses_of_one_band_and_valley_in_HSE06": {"electron": {"density_of_states": 0.2, "harmonic_mean": 0.2}, "hole": {"density_of_states": 1.4, "harmonic_mean": 0.51}}}, "run_times": ["HSE06 relaxation and search for lower electronic states in our DFT code, 3 runs (156 atoms): 30 to 37 s each on one H100.", "HSE06 in our DFT code: both charges' relaxations, the points of both curves, and the searches for lower electronic states (156 atoms): 240 s on one H100.", "HSE06 relaxation of the perfect supercell, and band edges in the primitive cell, in our DFT code (156 atoms): 19 s on one H200.", "HSE06 electron–phonon couplings with the band edges in our DFT code (156 atoms): 181 s on one H100.", "DD-r²SCAN in our DFT code: both charges' relaxations, the points of both curves, and the searches for lower electronic states (156 atoms): 344 s on one H100.", "DD-r²SCAN relaxation of the perfect supercell, and band edges in the primitive cell, in our DFT code (156 atoms): 17 s on one H200.", "HISS in our DFT code: both charges' relaxations, the points of both curves, and the searches for lower electronic states (156 atoms): 320 s on one H100.", "HISS relaxation of the perfect supercell, and band edges in the primitive cell, in our DFT code (156 atoms): 28 s on one H200.", "r²SCAN in our DFT code: both charges' relaxations, the points of both curves, and the searches for lower electronic states (156 atoms): 1,300 s on 32 vCPUs (AMD EPYC 9755).", "r²SCAN relaxation of the perfect supercell, and band edges in the primitive cell, in our DFT code (156 atoms): 12 s on one H200."]}